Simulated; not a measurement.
{"formula": "FrMoCl6", "space_group": "C2/c", "property": "band gap", "method": {"name": "HSE06, without phonons or spin–orbit coupling", "program": "dft", "known_error": "In our one test on a magnet of a 4d or 5d metal HSE06's gap was about 2 eV wider than the measured one, and in 44 magnetic insulators of 3d metals it missed by 0.7 eV on average."}, "notes": ["The least direct gap is taken within one spin.", "Spin–orbit coupling, which is left out, may change this gap.", "An atomic sphere holds only a third to three quarters of a 4d or 5d ion's spin.", "Coordinates of k are in the reciprocal axes of the conventional cell.", "The remaining notes are on the crystal's structure and ground state.", "Nearly all the compounds of Fr from which the hull is built are copies of like elements' compounds, so a missing competing phase is likelier than usual.", "r²SCAN+U+rVV10 can choose the wrong magnetic order, or give one to a crystal that really has none."], "caution": "The crystal's structure or ground state is in some doubt; see the notes after the results.", "values": {"band_gap_eV": 1.21, "gap_type": "indirect", "valence_top_at": "zone-boundary point k = (1, 0, 0)", "conduction_bottom_at": "Γ", "least_direct_gap_eV": 1.28, "least_direct_gap_at": "zone-boundary point k = (1, 0, 0)", "band_gap_with_spin_orbit_eV": null, "sizes_of_the_largest_moments_within_atomic_spheres_μB": {"Mo": 0.7}}, "structure": {"cell": {"a": 12.064, "b": 6.24, "c": 12.328, "beta": 101.55}, "sites": [["Fr", "4e", 0, 0.1095, 0.25], ["Mo", "4c", 0.25, 0.25, 0], ["Cl", "8f", 0.0806, 0.3906, 0.9001], ["Cl", "8f", 0.155, 0.0579, 0.5398], ["Cl", "8f", 0.2148, 0.4167, 0.1612]], "relaxed_in": "r²SCAN+U+rVV10 (U = 2.7 eV on Mo)", "starting_structure": "a guess, made by putting other elements into another crystal's structure, with its cell estimated from like compounds, by learned potentials and a fit to DFT's volumes"}, "ground_state": {"method": "r²SCAN+U+rVV10", "program": "dft", "energy_above_hull_meV_per_atom": 3, "band_gap_eV": 0.78, "band_gap_with_spin_orbit_eV": 0.77, "magnetic_order": "ferromagnetic", "kind_of_order_is_decided_in_this_method": false}, "notes_on_the_results": {"notes": ["Both edges belong to the majority spin.", "HSE06 with spin–orbit coupling isn't set up here for magnets. The change that the coupling makes in r²SCAN+U+rVV10 would leave a gap of 1.20 eV, but what it does to this partly filled shell there needn't hold in HSE06.", "The remaining notes are on the crystal's structure and ground state.", "The magnetic order is undecided, since the lowest states are too close to rank with confidence.", "The gap depends on the order: in r²SCAN+U+rVV10 and on the same k-points, another state, with opposed spins and no net moment, has a gap that is 0.11 eV wider.", "The gap in r²SCAN+U+rVV10 may be too narrow, but a U on Mo or W can also open a gap in a crystal that is really a metal."]}, "run_times": {"this_property": ["HSE06 single point with band energies, 2 runs (16 atoms, 15 k-points, bands at 5 k-points, spin-polarised): 49 to 77 s each on 32 vCPUs (Intel Xeon).", "PBEsol+U single point, 2 runs (16 atoms, 9 k-points, spin-polarised): 28 to 36 s each on 4 vCPUs (Intel Xeon).", "PBEsol+U search for the lowest filling of the orbitals (16 atoms, 9 k-points, spin-polarised, light settings): 3.5 min on 4 vCPUs (Intel Xeon).", "Together these used 86 vCPU-minutes."]}}